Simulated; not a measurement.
{"formula": "ScAgGe", "space_group": "P-6m2", "property": "electric field gradients and quadrupole couplings", "method": {"name": "r²SCAN", "program": "dft", "known_error": "In our tests on 74 crystals, 83 quadrupole couplings of various elements lay typically 10% from the measured ones, and within 25% four times in five, though small ones can be far off."}, "notes": ["The gradients are for atoms at rest. Vzz is the tensor's principal value of largest size. A coupling is the size of eQVzz/h, for the isotope's tabulated quadrupole moment Q (Stone, IAEA, INDC(NDS)-0833, 2021). A site's number counts its element's sites in the structure's order."], "caution": "Some of these results are doubtful; see the notes after them.", "structure": {"cell": {"a": 4.342, "c": 6.892}, "sites": [["Sc", "1a", 0, 0, 0], ["Sc", "1b", 0, 0, 0.5], ["Ag", "2h", "1/3", "2/3", 0.205], ["Ge", "2i", "2/3", "1/3", 0.298]], "relaxed_in": "r²SCAN", "starting_structure": "a guess, made by putting other elements into a known structure and scaling its cell"}, "values": {"sites": {"Sc1": {"Vzz_1e21_V_per_m2": 0.88, "asymmetry": 0.0, "Vzz_axis": "along c", "isotope": "45Sc", "quadrupole_coupling_size_MHz": 4.66, "highest_NQR_line_MHz": 0.998}, "Sc2": {"Vzz_1e21_V_per_m2": -1.41, "asymmetry": 0.0, "Vzz_axis": "along c", "isotope": "45Sc", "quadrupole_coupling_size_MHz": 7.52, "highest_NQR_line_MHz": 1.61}, "Ag": {"Vzz_1e21_V_per_m2": -2.17, "asymmetry": 0.0}, "Ge": {"Vzz_1e21_V_per_m2": 12.0, "asymmetry": 0.0, "isotope": "73Ge", "quadrupole_coupling_size_MHz": 57.1, "highest_NQR_line_MHz": 9.51}}}, "ground_state": {"method": "r²SCAN", "program": "dft", "energy_above_hull_meV_per_atom": 120, "magnetic_order": "none"}, "notes_on_the_results": {"notes": ["At Ag and Ge, a coarser mesh of k-points may change the gradient by up to a quarter, or by 0.04 × 10²¹ V/m² where it is small.", "The remaining notes are on the crystal's structure and ground state.", "The crystal lies 120 meV per atom above another structure of this formula, one from the Materials Project in space group P-62m."]}, "run_times": {"this_property": ["r²SCAN single point with electric field gradients, 2 runs (6 atoms): 33 s (2,025 k-points) and 66 s (4,332 k-points) on 4 vCPUs (Intel Xeon)."]}}